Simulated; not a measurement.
{"formula": "LaScIr2Ga2", "space_group": "P-3m1", "property": "Bader charges", "method": {"name": "r²SCAN, with Bader's analysis of the density", "program": "our DFT code", "known_error": "In our tests on over 100 crystals, our DFT code's and VASP's mean charges of an element differed by 0.01 e in the median, and by about 0.3 e at most, in perchlorates, where our DFT code's match a calculation with all the electrons."}, "notes": ["A Bader charge is not an oxidation state: in a salt it's usually smaller, and in an alloy it also counts how the atoms share the space.", "Our own script averages the atoms' charges, and gives any maximum of the density on a bond between two like atoms of a non-metal or metalloid to those atoms.", "Electrons between the atoms, as in an electride, count as an atom's unless the density has a maximum there.", "The values leave out spin–orbit coupling."], "caution": "The crystal's structure or ground state is in some doubt; see the notes after the results.", "structure": {"cell": {"a": 4.366, "c": 7.113}, "sites": [["La", "1a", 0, 0, 0], ["Sc", "1b", 0, 0, 0.5], ["Ir", "2d", "1/3", "2/3", 0.2995], ["Ga", "2d", "1/3", "2/3", 0.6942]], "relaxed_in": "r²SCAN", "starting_structure": "a calculated one from the Alexandria database"}, "values": {"mean_charges_e": {"La": 1.61, "Sc": 1.6, "Ir": -1.69, "Ga": 0.09}, "mean_basin_volumes_Å3": {"La": 22.1, "Sc": 10.2, "Ir": 26.8, "Ga": 15.8}}, "ground_state": {"method": "r²SCAN", "program": "our DFT code", "energy_above_hull_meV_per_atom": 48, "magnetic_order": "none"}, "notes_on_the_results": {"notes": ["The remaining notes are on the crystal's structure and ground state.", "Started from a learned potential's guess instead, DFT relaxes the crystal into another form, with space group P-3m1 and 19.64 Å³ per atom, which is 5 meV per atom lower."]}, "run_times": {"this_property": ["Our DFT code, r²SCAN single point with Bader charges (6 atoms, 847 k-points): 20 s on 4 vCPUs (AMD EPYC)."]}}